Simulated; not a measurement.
{"formula": "In2Se3", "space_group": "Cc", "property": "second-order optical susceptibility", "method": {"name": "r²SCAN perturbation theory to third order, for the electrons at low frequency with the ions held, on the structure from r²SCAN+rVV10", "program": "The DFT code, with our own scripts for the figures over directions", "known_error": "In our tests on CdTe, ZnGeP₂, GaAs and ZnO, whose gaps in r²SCAN are under 1.5 eV, the largest entries were 1.2, 1.2, 1.35 and 3.2 times those measured with infrared light (ZnO's by Zu et al., arXiv:2304.14532), and a smaller entry was far rougher."}, "notes": ["The response has local fields but no excitons, and keeps r²SCAN's own gap, which is about 1.0 eV on its k-mesh, though a mesh can miss the band edges.", "d is half of χ⁽²⁾, in Voigt's notation with x along a, y along b and z normal to both. Symmetry, and Kleinman's at low frequency, gives the entries that aren't listed, and all change sign in the inverted crystal.", "A powder's d is Kurtz and Perry's root mean square over orientations, which ignores phase matching. The largest d is a size, without its sign."], "caution": "The crystal's structure or ground state is in some doubt; see the notes after the results.", "values": {"powder_d_pm_per_V": 55.7, "largest_d_with_pump_and_harmonic_polarised_alike_pm_per_V": 103, "light_polarised_for_that_d": "at θ = 2° from z and φ = 0° from x", "d_pm_per_V": {"d33": 103, "d12": 49.5, "d32": -37.0, "d11": -28.6, "d31": -26.1, "d13": 4.89}, "refractive_indices_for_light_polarised": {"along b": 2.625, "at θ = 73° from z and φ = 0° from x": 2.626, "at θ = 17° from z and φ = 180° from x": 2.691}, "miller_ratio_pm_per_V": 0.257}, "structure": {"cell": {"a": 7.093, "b": 12.275, "c": 7.077, "beta": 109.23}, "sites": [["In", "4a", 0, 0.0847, 0], ["In", "4a", 0.0281, 0.2558, 0.5036], ["Se", "4a", 0.1249, 0.4243, 0.3517], ["Se", "4a", 0.138, 0.2669, 0.8956], ["Se", "4a", 0.1781, 0.0801, 0.3912]], "relaxed_in": "r²SCAN+rVV10", "starting_structure": "a calculated one from the Alexandria database"}, "ground_state": {"method": "r²SCAN+rVV10", "program": "dft", "energy_above_hull_meV_per_atom": 9, "magnetic_order": "none"}, "notes_on_the_results": {"notes": ["Miller's ratio is the powder's d over the cube of the mean linear susceptibility. The run bounds its own numerical error at 0.03 pm/V in an entry of d.", "The remaining notes are on the crystal's structure and ground state.", "The crystal lies 9 meV per atom above another structure of this formula, one built by analogy with a form of In₂S₃, in space group I4_1/amd.", "At its size, the gap in r²SCAN+rVV10 is typically 20 to 40% too narrow, by our tests, and can be under half the real one."]}, "run_times": {"this_property": ["r²SCAN DFPT Raman tensors and χ⁽²⁾ with their ground state (10 atoms, 4×4×4 k-mesh, 9×9×9 k-mesh for the density and further k-points of its own for the field's response): 29 min on 16 vCPUs (Intel Xeon)."]}}